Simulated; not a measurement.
{"title": "Later ligand exchange, on amorphous SiO₂ with 4.1 OH per nm²: first Cu(dmap)₂ binds at O–H and loses dmap as Hdmap; and in this step the grafted group loses dmap as Hdmap to another O–H", "sort": "later ligand exchange", "process": "Steps of this sort occur in a precursor's half-cycle of atomic layer deposition. These molecules and this surface are one of many combinations that were calculated for comparison, and need not be a working process.", "equation": "O–H* + O–Cu(dmap)* → (O)₂Cu* + Hdmap", "notation": "A star marks what is bound to the surface. The atoms before a grafted atom count the surface's hydrogens that its ligands have taken, and it may be bonded to more. dmap is 1-dimethylamino-2-propoxo.", "surface": "amorphous SiO₂ with 4.1 OH per nm², carrying the product of O–H* + Cu(dmap)₂ → O–Cu(dmap)* + Hdmap. Its Cu atom is bonded to one O of the face's own", "molecules": ["Cu(dmap)₂, bis(1-dimethylamino-2-propoxo)copper", "Hdmap, 1-dimethylamino-2-propanol"], "series": [{"series": "on amorphous SiO₂ with 4.1 OH per nm²: first CuL₂ binds at O–H and loses L as HL; and in this step the grafted group loses L as HL to another O–H", "what_changes": "the ligand L", "here": "dmap"}], "method": {"slab": "The slab was cut from a glass that the learned potential PET-MAD-S 1.6 quenched from the melt, and that r²SCAN+rVV10 relaxed to zero stress. Its lower part is held, and the cut bonds there are capped with H or OH. That potential chose which silanols to condense, and annealed the top, and r²SCAN+rVV10 then chose among several forms. This is one patch of 1.5 nm² of one glass, whose sites differ from each other and from other patches'. It has strained small rings, and hollows about 5 Å deep. The first exchange was kept to silanols with another Si's within 3.2 Å, so that a second is in reach. For this record DFT relaxed all but the 34 held atoms of the slab's 120 (CuSi₂₉C₅H₂₃NO₆₁), in a periodic cell of 12.05 by 12.04 Å at 91° (1.45 nm²) that is 27.5 Å high.", "dft": "Plane-wave PAW DFT in our DFT code, with a cutoff of 540 eV (around which the plane waves fade out), the Γ point alone, Gaussian smearing of 0.01 eV and a dipole correction. Each gas is one molecule in a box, at the same cutoff. Structures were converged on r²SCAN+rVV10's own forces, to 0.03 eV/Å unless a doubt says otherwise, by our optimiser, in which a learned potential only chooses the next point. Each energy is then a single point with a search for lower electronic states, magnetic ones included. The values in HSE06-D3(BJ), rev-vdW-DF2 and RPBE are such single points on r²SCAN+rVV10's structures, and not those methods' own minima or saddles. RPBE has no dispersion term, so can put a state that dispersion binds, as it does a large adsorbed molecule, far too high.", "search": "Paths were searched with the potential PET-MAD (PET-MAD-S 1.6, learned from r²SCAN without spin), with D3(BJ) added. From 4 choices of reacting atoms it relaxed 224 poses with the bonds half made, tried to climb from 32 of them to saddles, and drove the bonds from 20 other starts, and found 36 paths, repeats included. The choices were of these sorts: at an OH bonded to one Si, with that group's own hydrogen; at an OH bonded to one Si, with the proton of a neighbour, an OH bonded to one Si. A second learned potential made 187 further searches for saddles. The path that is given began as the second potential's proposal. 6 of the lowest paths were then tried in DFT. The record gives one that runs downhill from the gas if there is one, and otherwise the lowest, preferring those without side reactions. Each saddle has a negative curvature in DFT, and was followed down on both sides. A lower path, or another reaction altogether, may exist. For the product, DFT also began from a like step's form, with this step's elements put in and relaxed on a learned potential.", "clusters": "A value “on a cluster” is the slab's in HSE06-D3(BJ), plus the named method's less HSE06-D3(BJ)'s on C5H17CuNO3Si, which is cut from each structure around the reacting atoms, with H on its 4 cut bonds. A gas is its own cluster. Those runs are our DFT code's, all-electron and scalar-relativistic, with the functionals in x2c-TZVPPall with added diffuse functions, and with no counterpoise correction. CCSD(T) is on restricted Hartree–Fock orbitals, with a frozen core and frozen natural orbitals, in x2c-TZVPPall, and MP2 adds the step to x2c-QZVPPall with diffuse functions, without extrapolating. Whatever the cluster leaves out, such as most of a molecule's binding by dispersion, stays the hybrid's. As a test of the cut, the change from r²SCAN+rVV10 to HSE06-D3(BJ) in the barrier differs by 0.02 eV between cluster and slab, or 11% of that value.", "zero_point_terms": "They are harmonic, from the vibrations of 20 atoms at and around the reacting bonds, with all the others held. Each is for r²SCAN+rVV10's own states, and needn't suit a method whose value is between others. None is given for a value whose free molecule isn't wholly among those atoms."}, "known_errors": ["This sort of step missed our check against measurements. Against 4 measured apparent activation energies, of silanes with silica's OH and of water with Al–CH₃, with zero-point terms added, r²SCAN+rVV10 was off by 0.27 eV on average (31% of their mean size), and too low in 2. On the same structures the error was 0.26 eV (30%) in HSE06-D3(BJ), 0.28 eV (33%) in rev-vdW-DF2, 0.48 eV (56%) in RPBE. Of 5 differences over 0.3 eV between those cases, r²SCAN+rVV10 had the right sign in 3, and was off by 0.45 eV (55%) on average. One reference was measured in supercritical CO₂, and one is our slope through two measured rates. No barrier of a metal precursor, or on a nitride, was checked. As a rough test of energies, one molecule's ligand exchanges in r²SCAN+rVV10 released this share of a whole cycle's measured heat, which includes the film's condensation: 72% for Al₂O₃.", "In 97 random steps of this kind, searched with one potential, a second search with twice the tries found a path more than 0.1 eV lower, or one with no barrier, in 16, where barriers averaged 0.9 eV. Three slower ones hadn't ended, and neither search can find a mechanism that wasn't among its routes.", "On our structures, mostly of non-metals, VASP's single points repeated 133 of r²SCAN+rVV10's barriers to 0.008 eV on average (1% of their mean size), and 159 reaction energies to 0.012 eV (1%). A finer k-mesh moved such values by under 0.01 eV on average (under 1%), and by 0.17 eV at most.", "Energies are electronic ones, extrapolated to no smearing, with no zero-point, thermal or entropy terms and no spin–orbit coupling. They hold for this slab and coverage, and the slab's size wasn't varied for this case."], "doubts": ["Some of these results are doubtful; see the notes after them."], "reacting_bonds": {"site_and_mechanism": "at an OH bonded to one Si, with that group's own hydrogen", "bonds_to_form": ["H95–O102", "Cu101–O94"], "bonds_to_break": ["O94–H95"], "bonds_free_to_break_or_stay": ["Cu101–O102", "Cu101–N106"]}, "outcome": "One saddle was found on the path. The path's largest rise is from the path's end to the products apart.", "values": [{"quantity": "barrier", "definition": "The energy of the saddle less that of the path's start. In rev-vdW-DF2 and RPBE, another of the path's saddles or minima gives a larger value, which is the one given.", "eV": {"r²SCAN+rVV10": 0.2, "CCSD(T) on a cluster": 0.27, "HSE06-D3(BJ)": 0.2, "rev-vdW-DF2": 0.3, "RPBE": 0.57, "ωB97M-V on a cluster": 0.28}, "agreement": "The slab's 3 methods with dispersion span 0.10 eV, or 50% of r²SCAN+rVV10's value.", "zero_point_term_to_add_eV": {"r²SCAN+rVV10": -0.11}}, {"quantity": "reverse barrier", "definition": "The energy of the saddle less that of the path's end.", "eV": {"r²SCAN+rVV10": 0.38, "CCSD(T) on a cluster": 0.48, "HSE06-D3(BJ)": 0.41, "rev-vdW-DF2": 0.32, "RPBE": 0.33, "ωB97M-V on a cluster": 0.5}, "agreement": "The slab's 3 methods with dispersion span 0.09 eV, or 24% of r²SCAN+rVV10's value.", "zero_point_term_to_add_eV": {"r²SCAN+rVV10": -0.15}}, {"quantity": "largest rise", "definition": "Each method's own largest rise from one state to a later one, between the reactants and the products, among the states that it calculated. In r²SCAN+rVV10 it's from the path's end to the products apart.", "eV": {"r²SCAN+rVV10": 2.83, "CCSD(T) on a cluster": null, "HSE06-D3(BJ)": 2.88, "rev-vdW-DF2": 2.47, "RPBE": 1.44, "ωB97M-V on a cluster": 3.01}, "agreement": "The slab's 3 methods with dispersion span 0.41 eV, or 14% of r²SCAN+rVV10's value."}, {"quantity": "reaction energy", "definition": "The energy of the products apart less that of the surface before the step. It's negative where the step releases energy. The surface after was relaxed from this path's end, and may not be in its lowest form.", "eV": {"r²SCAN+rVV10": 2.58, "CCSD(T) on a cluster": null, "HSE06-D3(BJ)": 2.66, "rev-vdW-DF2": 2.45, "RPBE": 1.44, "ωB97M-V on a cluster": 2.7}, "agreement": "The slab's 3 methods with dispersion agree on the sign, and span 0.21 eV, or 8% of r²SCAN+rVV10's value. RPBE, without dispersion, has the same sign as r²SCAN+rVV10."}, {"quantity": "reaction energy to the lowest product found", "definition": "The same equation's energy, to the lowest product found, which DFT relaxed from a form that this or a like step had reached. This case's series take this value. In it O96 is bonded to H98, Si72 and Cu101; O99 is bonded to Si79 and Cu101; Cu101 is bonded to O99, O97 and O96.", "eV": {"r²SCAN+rVV10": 1.94, "HSE06-D3(BJ)": 1.88, "rev-vdW-DF2": 1.99, "RPBE": 1.1}, "agreement": "The slab's 3 methods with dispersion agree on the sign, and span 0.11 eV, or 6% of r²SCAN+rVV10's value. RPBE, without dispersion, has the same sign as r²SCAN+rVV10."}, {"quantity": "reaction energy before anything leaves", "definition": "The energy of the path's end less that of the surface before the step.", "eV": {"r²SCAN+rVV10": -0.26, "CCSD(T) on a cluster": -0.32, "HSE06-D3(BJ)": -0.22, "rev-vdW-DF2": -0.01, "RPBE": 0.24, "ωB97M-V on a cluster": -0.31}, "agreement": "The slab's 3 methods with dispersion agree on the sign, and span 0.25 eV, or 96% of r²SCAN+rVV10's value. RPBE, without dispersion, has the opposite sign to r²SCAN+rVV10.", "zero_point_term_to_add_eV": {"r²SCAN+rVV10": 0.04}}, {"quantity": "desorption energy of what leaves", "definition": "The energy of the products apart less that of the path's end. It includes the surface's relaxation afterwards, and no barrier to it was searched for.", "eV": {"r²SCAN+rVV10": 2.83, "CCSD(T) on a cluster": null, "HSE06-D3(BJ)": 2.88, "rev-vdW-DF2": 2.47, "RPBE": 1.2, "ωB97M-V on a cluster": 3.01}, "agreement": "The slab's 3 methods with dispersion agree on the sign, and span 0.41 eV, or 14% of r²SCAN+rVV10's value. RPBE, without dispersion, has the same sign as r²SCAN+rVV10."}], "rate_constants": {"about": "log₁₀ of rates in s⁻¹ over one saddle at one site, by harmonic transition-state theory. Each takes its method's energies, and r²SCAN+rVV10's quantum vibrations of the atoms that the zero-point terms cover, with those under 50 cm⁻¹ raised to that. The spread is that of the methods with dispersion. It isn't the whole error, since tunnelling, other paths, anharmonic motion and the other atoms' entropy are left out. None is given where a barrier is too low for the theory, or from a molecule that the method binds by under 3kT. They haven't been checked against measurements, and aren't rates of growth or etching.", "tables": [{"of": "From the path's start over the saddle. In rev-vdW-DF2 and RPBE another saddle or minimum gives a larger rise, so there the step is probably slower. The products lie above this saddle, so the whole step can be far slower.", "rates": [{"celsius": 100, "log10_per_second": {"r²SCAN+rVV10": 11.5, "CCSD(T) on a cluster": 10.7, "HSE06-D3(BJ)": 11.6, "rev-vdW-DF2": 11.6, "RPBE": 10.9, "ωB97M-V on a cluster": 10.5}, "spread_in_decades": 1.1}, {"celsius": 200, "log10_per_second": {"r²SCAN+rVV10": 11.8, "CCSD(T) on a cluster": 11.1, "HSE06-D3(BJ)": 11.9, "rev-vdW-DF2": 11.9, "RPBE": 11.3, "ωB97M-V on a cluster": 11.0}, "spread_in_decades": 0.9}, {"celsius": 300, "log10_per_second": {"r²SCAN+rVV10": 12.0, "CCSD(T) on a cluster": 11.4, "HSE06-D3(BJ)": 12.1, "rev-vdW-DF2": 12.1, "RPBE": 11.6, "ωB97M-V on a cluster": 11.4}, "spread_in_decades": 0.7}, {"celsius": 400, "log10_per_second": {"r²SCAN+rVV10": 12.1, "CCSD(T) on a cluster": 11.7, "HSE06-D3(BJ)": 12.2, "rev-vdW-DF2": 12.2, "RPBE": 11.8, "ωB97M-V on a cluster": 11.6}, "spread_in_decades": 0.6}]}, {"of": "Backwards from the path's end over the saddle. The molecule can desorb instead, so this doesn't rank gases by how readily they react.", "rates": [{"celsius": 100, "log10_per_second": {"r²SCAN+rVV10": 9.8, "CCSD(T) on a cluster": null, "HSE06-D3(BJ)": 9.3, "rev-vdW-DF2": 10.6, "RPBE": 10.4, "ωB97M-V on a cluster": 8.1}}, {"celsius": 200, "log10_per_second": {"r²SCAN+rVV10": 10.5, "CCSD(T) on a cluster": null, "HSE06-D3(BJ)": 10.1, "rev-vdW-DF2": 11.1, "RPBE": 10.9, "ωB97M-V on a cluster": 9.2}}, {"celsius": 300, "log10_per_second": {"r²SCAN+rVV10": 10.9, "CCSD(T) on a cluster": null, "HSE06-D3(BJ)": 10.6, "rev-vdW-DF2": 11.5, "RPBE": 11.3, "ωB97M-V on a cluster": 9.8}}, {"celsius": 400, "log10_per_second": {"r²SCAN+rVV10": 11.2, "CCSD(T) on a cluster": null, "HSE06-D3(BJ)": 11.0, "rev-vdW-DF2": 11.7, "RPBE": 11.6, "ωB97M-V on a cluster": 10.3}}]}]}, "notes": ["CCSD(T) on a cluster gave no energy for the surface after the step. Its T₁ diagnostic of 0.059 is too large for one reference to be trusted."], "states": {"about": "All of these are r²SCAN+rVV10's, unless a key names another method. An atom's number is its place in the cell, and a bonded neighbour is any atom within about 1.3 times the sum of the covalent radii, which at a saddle can be a mere contact. Energies count from the surface before the step, with any arriving gas far away. An imaginary wavenumber is from DFT's curvature along a direction that the optimiser's model gave, so its size is a lower limit. Atoms' moments are Hirshfeld's. A slab's gap and edges are those of the whole thin slab at its k-points, surface states and underside included, so they aren't the material's own. Where a molecule has no bound empty level, its LUMO is a state of its box. The dipole is the whole cell's, and is positive where its positive end is on top.", "in_order": [{"state": "the surface before the step", "is": "a minimum", "energy_eV": 0.0, "lengths_Å": {"H95–O102": 6.04, "Cu101–O94": 4.39, "O94–H95": 0.97, "Cu101–O102": 1.79, "Cu101–N106": 2.0}, "bonded_neighbours_Å": {"O94": "H95 0.97, Si72 1.62", "H95": "O94 0.97", "Cu101": "O102 1.79, O97 1.85, N106 2.00", "O102": "C103 1.40, Cu101 1.79", "N106": "C107 1.47, C108 1.48, C105 1.49, Cu101 2.00"}, "bader_charges_e": {"O94": -1.47, "H95": 0.64, "Cu101": 1.06, "O102": -1.08, "N106": -1.03}, "moments_muB": {"cell": 1.0, "Cu101": 0.58, "O102": 0.17, "N106": 0.14}, "gap_eV": {"r²SCAN+rVV10": 1.32, "HSE06-D3(BJ)": 3.09}, "band_edges_from_the_vacuum_eV": {"r²SCAN+rVV10": {"highest_filled": -5.93, "lowest_empty": -4.61}, "HSE06-D3(BJ)": {"highest_filled": -6.9, "lowest_empty": -3.81}}, "dipole_e_Å": -0.69}, {"state": "the path's start", "is": "a minimum", "energy_eV": -0.08, "lengths_Å": {"H95–O102": 2.1, "Cu101–O94": 2.14, "O94–H95": 0.97, "Cu101–O102": 1.83, "Cu101–N106": 2.04}, "bonded_neighbours_Å": {"O94": "H95 0.97, Si72 1.63, Cu101 2.14", "H95": "O94 0.97", "Cu101": "O102 1.83, O97 1.90, O94 2.14, N106 2.04", "O102": "C103 1.40, Cu101 1.83", "N106": "C107 1.47, C108 1.47, C105 1.49, Cu101 2.04"}, "bader_charges_e": {"O94": -1.45, "H95": 0.66, "Cu101": 1.12, "O102": -1.12, "N106": -1.03}, "moments_muB": {"cell": 1.0, "Cu101": 0.61, "O102": 0.15, "N106": 0.11}, "gap_eV": {"r²SCAN+rVV10": 1.7, "HSE06-D3(BJ)": 3.58}, "dipole_e_Å": -0.32}, {"state": "the saddle", "is": "a saddle", "energy_eV": 0.12, "lengths_Å": {"H95–O102": 1.28, "Cu101–O94": 2.11, "O94–H95": 1.15, "Cu101–O102": 1.89, "Cu101–N106": 2.02}, "angles_deg": {"O94–H95–O102": 143, "Cu101–O102–H95": 77, "H95–O94–Cu101": 70, "O102–Cu101–O94": 70, "N106–Cu101–O94": 129}, "imaginary_wavenumber_per_cm": 754, "bonded_neighbours_Å": {"O94": "H95 1.15, Si72 1.59, Cu101 2.11", "H95": "O94 1.15", "Cu101": "O97 1.85, O102 1.89, O94 2.11, N106 2.02", "O102": "C103 1.42, Cu101 1.89", "N106": "C108 1.47, C107 1.48, C105 1.49, Cu101 2.02"}, "bader_charges_e": {"O94": -1.52, "H95": 0.66, "Cu101": 1.14, "O102": -1.13, "N106": -1.04}, "moments_muB": {"cell": 1.0, "Cu101": 0.63, "O102": 0.11}, "gap_eV": {"r²SCAN+rVV10": 1.8, "HSE06-D3(BJ)": 3.89}, "dipole_e_Å": -0.09}, {"state": "the path's end", "is": "a minimum", "energy_eV": -0.26, "lengths_Å": {"H95–O102": 0.97, "Cu101–O94": 1.87, "O94–H95": 2.22, "Cu101–O102": 2.03, "Cu101–N106": 2.03}, "bonded_neighbours_Å": {"O94": "Si72 1.59, Cu101 1.87", "H95": "O102 0.97", "Cu101": "O94 1.87, O97 1.90, O102 2.03, N106 2.03", "O102": "H95 0.97, C103 1.45, Cu101 2.03", "N106": "C108 1.47, C107 1.48, C105 1.49, Cu101 2.03"}, "bader_charges_e": {"O94": -1.5, "H95": 0.62, "Cu101": 1.17, "O102": -1.12, "N106": -1.04}, "moments_muB": {"cell": 1.0, "Cu101": 0.66}, "gap_eV": {"r²SCAN+rVV10": 1.95, "HSE06-D3(BJ)": 4.18}, "dipole_e_Å": 0.1}, {"state": "the surface after the step", "is": "a minimum", "lengths_Å": {"Cu101–O94": 1.75}, "bonded_neighbours_Å": {"O94": "Si72 1.61, Cu101 1.75", "Cu101": "O97 1.74, O94 1.75"}, "bader_charges_e": {"O94": -1.36, "Cu101": 1.07}, "moments_muB": {"cell": 1.0, "Cu101": 0.58, "O97": 0.2, "O94": 0.17}, "gap_eV": {"r²SCAN+rVV10": 1.13, "HSE06-D3(BJ)": 3.29}, "band_edges_from_the_vacuum_eV": {"r²SCAN+rVV10": {"highest_filled": -6.97, "lowest_empty": -5.84}, "HSE06-D3(BJ)": {"highest_filled": -8.23, "lowest_empty": -4.94}}, "dipole_e_Å": -0.14}, {"state": "the leaving gas", "is": "a molecule of C₅H₁₃NO", "lengths_Å": {"H95–O102": 0.97}, "bonded_neighbours_Å": {"H95": "O102 0.97", "O102": "H95 0.97, C103 1.42", "N106": "C107 1.45, C108 1.45, C105 1.46"}, "bader_charges_e": {"H95": 0.57, "O102": -1.14, "N106": -1.05}, "homo_lumo_gap_eV": {"r²SCAN+rVV10": 5.38, "HSE06-D3(BJ)": 5.8}}]}, "structures": {"about": "Positions in Å of the reacting groups and the atoms that hold them, with the vacuum along +z. The slab is periodic in its plane, so two bonded atoms may be printed a cell apart. The minima and saddles are r²SCAN+rVV10's.", "the path's start": "Si72 8.54 5.80 14.59; O94 7.32 5.94 15.67; H95 6.72 6.68 15.84; O97 7.25 3.01 16.02; Cu101 5.96 4.39 16.27; O102 5.16 5.87 17.00; C103 3.80 5.71 17.28; C104 3.10 7.05 17.29; C105 3.22 4.79 16.21; N106 4.10 3.60 16.04; C107 3.80 2.98 14.74; C108 3.89 2.61 17.11; H109 3.67 5.24 18.27; H110 3.51 7.68 18.08; H111 2.02 6.94 17.45; H112 3.26 7.55 16.34; H113 2.19 4.47 16.41; H114 3.24 5.34 15.26; H115 4.37 2.06 14.63; H116 2.73 2.75 14.68; H117 4.05 3.67 13.93; H118 4.58 1.78 16.97; H119 4.08 3.07 18.08; H120 2.86 2.24 17.08", "the saddle": "Si72 8.50 5.82 14.62; O94 7.25 5.97 15.60; H95 6.43 6.35 16.31; O97 7.31 2.92 16.06; Cu101 6.15 4.34 16.35; O102 5.59 5.94 17.18; C103 4.18 6.16 17.10; C104 3.88 7.62 16.83; C105 3.61 5.26 16.02; N106 4.20 3.89 16.11; C107 3.87 3.14 14.88; C108 3.71 3.15 17.29; H109 3.76 5.89 18.08; H110 4.34 8.25 17.59; H111 2.81 7.80 16.84; H112 4.28 7.91 15.86; H113 2.51 5.19 16.07; H114 3.88 5.66 15.04; H115 4.29 2.13 14.95; H116 2.78 3.08 14.77; H117 4.29 3.65 14.02; H118 4.18 2.17 17.30; H119 3.97 3.68 18.20; H120 2.62 3.04 17.23", "the path's end": "Si72 8.47 5.78 14.63; O94 7.24 5.95 15.60; H95 5.55 6.75 16.81; O97 7.21 3.01 16.02; Cu101 6.10 4.54 16.09; O102 5.23 5.96 17.26; C103 3.78 5.88 17.26; C104 3.16 7.25 17.21; C105 3.37 5.01 16.09; N106 4.21 3.80 15.98; C107 3.91 3.15 14.68; C108 3.96 2.84 17.07; H109 3.53 5.39 18.21; H110 3.44 7.84 18.09; H111 2.07 7.18 17.18; H112 3.48 7.79 16.31; H113 2.31 4.74 16.16; H114 3.50 5.58 15.16; H115 4.45 2.21 14.60; H116 2.83 2.95 14.62; H117 4.19 3.81 13.86; H118 4.60 1.97 16.91; H119 4.20 3.29 18.03; H120 2.91 2.53 17.06"}, "notes_on_the_results": {"doubts": ["The step draws O97 and O94, which are to hold Cu101, from 4.4 to 3.3 Å apart. Its energies include any strain of that, and may be far lower at a closer pair.", "This path's product lies 0.6 eV above the lowest that was found in r²SCAN+rVV10, so the rise to it is this path's alone, and the step's may be far lower."]}, "run_times": ["search for the lowest product with the learned potential PET-MAD and D3(BJ), 2 runs (120 to 140 atoms): 566 to 712 s each on 16 vCPUs (AMD EPYC).", "first guesses at the step's saddles with the learned potential PET-MAD and D3(BJ), 2 runs (120 to 140 atoms): 801 to 977 s each on 16 vCPUs (AMD EPYC).", "relaxations with a learned potential, and not DFT, 2 runs (100 to 120 atoms): 26 to 72 s each on one shared H100.", "checks of the proposed structures with the learned potential PET-MAD and D3(BJ), 3 runs (120 to 140 atoms): 121 to 242 s each on 8 vCPUs (AMD EPYC, Intel Xeon).", "r²SCAN+rVV10 relaxation in our DFT code, with the learned potential PET-MAD choosing the steps, 13 runs (100 to 120 atoms): 30 to 403 s each on 16 vCPUs (AMD EPYC, AMD EPYC 9755, Intel Xeon).", "r²SCAN+rVV10 single point in our DFT code, with a search for lower electronic states, 16 runs (100 to 120 atoms): 40 to 425 s each on 16 vCPUs (AMD EPYC, AMD EPYC 9755, Intel Xeon).", "r²SCAN+rVV10 relaxation of a molecule in our DFT code, with the learned potential PET-MAD choosing the steps (39 atoms): 295 s on 16 vCPUs (Intel Xeon).", "r²SCAN+rVV10 single point of a molecule in our DFT code, with a search for lower electronic states (39 atoms): 140 s on 16 vCPUs (Intel Xeon).", "search for the step's paths with the learned potential PET-MAD and D3(BJ) (120 atoms): 4,308 s on 16 vCPUs (AMD EPYC).", "searches for saddles and their ends with a learned potential, and not DFT, 3 runs (120 atoms): 46 to 410 s each on one shared H100.", "turning groups about their bonds, with no energies: 2 s on 4 vCPUs (AMD EPYC).", "r²SCAN+rVV10 search for saddles and their ends in our DFT code, with the learned potential PET-MAD choosing the steps (120 atoms): 1,757 s on 16 vCPUs (AMD EPYC).", "r²SCAN+rVV10 relaxation of a molecule in our DFT code, with the learned potential PET-MAD choosing the steps, 2 runs (20 atoms): 38 to 83 s each on 8 vCPUs (AMD EPYC, Intel Xeon).", "r²SCAN+rVV10 single point of a molecule in our DFT code, with a search for lower electronic states, 2 runs (20 atoms): 110 to 118 s each on 8 vCPUs (Intel Xeon).", "rev-vdW-DF2 single point in our DFT code, with a search for lower electronic states, 2 runs (100 to 120 atoms): 100 to 199 s each on 16 vCPUs (AMD EPYC 9755, Intel Xeon).", "RPBE single point in our DFT code, with a search for lower electronic states, 2 runs (100 to 120 atoms): 51 to 96 s each on 16 vCPUs (AMD EPYC, AMD EPYC 9755).", "HSE06-D3(BJ) single point in our DFT code, with a search for lower electronic states (100 atoms): 18 s on one H100.", "ωB97M-V single point in our DFT code, with a search for lower electronic states (100 atoms): 34 s on one H100.", "rev-vdW-DF2 single point of a molecule in our DFT code, with a search for lower electronic states (20 atoms): 35 s on 8 vCPUs (AMD EPYC).", "RPBE single point of a molecule in our DFT code, with a search for lower electronic states (20 atoms): 11 s on 8 vCPUs (AMD EPYC).", "HSE06-D3(BJ) single point of a molecule in our DFT code, with a search for lower electronic states (20 atoms): 50 s on 8 vCPUs (AMD EPYC).", "HSE06-D3(BJ) single point in our DFT code, with a search for lower electronic states (120 atoms): 241 s on 16 vCPUs (AMD EPYC).", "rev-vdW-DF2 single points on 4 structures in our DFT code, with a search for lower electronic states (120 atoms): 358 s on 16 vCPUs (AMD EPYC).", "RPBE single points on 4 structures in our DFT code, with a search for lower electronic states (120 atoms): 480 s on 16 vCPUs (Intel Xeon).", "HSE06-D3(BJ) single points on 4 structures in our DFT code, with a search for lower electronic states (120 atoms): 885 s on 16 vCPUs (AMD EPYC).", "r²SCAN+rVV10 force constants by finite differences in our DFT code, 5 runs (100 to 120 atoms): 417 to 5,322 s each on 16 vCPUs (AMD EPYC, Intel Xeon).", "r²SCAN+rVV10 force constants by finite differences in our DFT code (20 atoms): 407 s on 8 vCPUs (AMD EPYC).", "single points of a molecule or a capped cluster in HSE06-D3(BJ), ωB97M-V, r²SCAN+rVV10, in a triple-zeta basis, in our DFT code, 6 runs (8 to 28 atoms): 13 to 266 s each on 8 vCPUs (AMD EPYC, AMD EPYC 9755).", "CCSD(T) of a molecule or a capped cluster in a triple-zeta basis, with MP2 in a quadruple-zeta one, in our DFT code, 4 runs (28 atoms): 768 to 1,286 s each on 32 vCPUs (AMD EPYC, Intel Xeon).", "CCSD(T) of a molecule or a capped cluster in a triple-zeta basis, with MP2 in a quadruple-zeta one, in our DFT code (8 atoms): 375 s on 8 vCPUs (AMD EPYC).", "CCSD(T) of a molecule or a capped cluster in a triple-zeta basis, with MP2 in a quadruple-zeta one, in our DFT code (20 atoms): 121 s on 16 vCPUs (Intel Xeon)."]}